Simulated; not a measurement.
{"formula": "Ba2Pt4Sb3As", "space_group": "P-4m2", "property": "Mössbauer parameters", "of": {"nucleus": "121Sb"}, "method": {"name": "r²SCAN", "program": "dft", "known_error": "In our tests its isomer shifts missed 16 measured ones by 0.5 mm/s on average, and its quadrupole couplings missed 83 measured ones of various elements, three of them Sb's, by 10% in the median."}, "notes": ["The parameters are for atoms at rest. Velocities are for the γ ray of 37.13 keV. The coupling is eQVzz, for the ground level's tabulated quadrupole moment Q of −543 mb (Stone, IAEA, INDC(NDS)-0833, 2021). A site's number counts its element's sites in the structure's order.", "The isomer shift is against InSb, from the density at the nucleus by a straight line that is fitted to the measured shifts of 16 sites. In our tests that line put InSb itself at +0.47 mm/s, and not at zero. How well it ranks similar crystals hasn't been tested.", "Spin–orbit coupling is left out, which can move the gradients at and beside Pt and Sb. In our tests it moved some heavy elements' by next to nothing, and Bi's in Bi₂Se₃ by over half."], "values": {"sites": {"Sb1": {"isomer_shift_mm_per_s": 0.28, "quadrupole_coupling_mm_per_s": 6.88, "Vzz_1e21_V_per_m2": -15.7, "asymmetry": 0, "Vzz_axis": "along c"}, "Sb2": {"isomer_shift_mm_per_s": 1.02, "quadrupole_coupling_mm_per_s": -1.33, "Vzz_1e21_V_per_m2": 3.03, "asymmetry": 0.22, "Vzz_axis": "along c (towards a neighbouring Pt)"}}, "mean_isomer_shift_mm_per_s": 0.77}, "structure": {"cell": {"a": 4.753, "c": 10.443}, "sites": [["Ba", "2g", 0, 0.5, 0.2526], ["Pt", "1a", 0, 0, 0], ["Pt", "1b", 0.5, 0.5, 0], ["Pt", "2g", 0, 0.5, 0.6112], ["Sb", "1c", 0.5, 0.5, 0.5], ["Sb", "2g", 0, 0.5, 0.8735], ["As", "1d", 0, 0, 0.5]], "relaxed_in": "r²SCAN", "starting_structure": "a calculated one from the Alexandria database"}, "ground_state": {"method": "r²SCAN", "program": "dft", "energy_above_hull_meV_per_atom": 23, "magnetic_order": "none"}, "notes_on_the_results": {"notes": ["By Löwdin's projections, Sb1's valence shell holds 1.58 s and 3.32 p electrons, of which the p orbital along the axis of Vzz holds 1.22 electrons, and the two across it 1.05 each on average; Sb2's valence shell holds 1.57 s and 3.41 p electrons, of which the p orbital along the axis of Vzz holds 1.12 electrons, and the two across it 1.14 each on average. These counts move charge from anions to cations, so they compare only between sites with like neighbours, and to about 0.03 electron. In our tests an imbalance of under 0.2 electron followed the gradient poorly. In a few test crystals an s electron was worth about −19 mm/s of shift, and a p electron +1."]}, "run_times": {"this_property": ["r²SCAN single point with electric field gradients (10 atoms, 1,690 k-points): 32 s on 16 vCPUs (AMD EPYC).", "r²SCAN single point with electric field gradients (10 atoms, 768 k-points): 61 s on 4 vCPUs (AMD EPYC).", "r²SCAN single point (10 atoms, 384 k-points): 68 s on 4 vCPUs (Intel Xeon).", "Together these used 17 vCPU-minutes."]}}